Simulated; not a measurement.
{"formula": "Sr2Fe3O3S2", "space_group": "Pbam", "property": "phonon spectrum", "method": {"name": "harmonic phonons by finite displacements in r²SCAN", "program": "The DFT code for the forces and phonopy 4.13 for the interpolation, with our own scripts for the force constants and sums", "known_error": "In our tests of r²SCAN on magnetic insulators, mostly with a U, the highest optical frequency at Γ, without any longitudinal shift, was typically 1% from the measured one and at worst 35% (17 crystals), and the entropy, which lacks the spins' part, up to 22% too low (4)."}, "notes": ["The force constants are from frozen waves at 8 distinct wavevectors, on a superlattice that is at least 7 Å across.", "Its magnetic state has less symmetry than its space group, as has any distortion that comes with it, which can split modes, and where it makes two kinds of one named point, the softer is listed.", "The LO–TO splitting is from Born charges and ε∞ found by perturbation theory with PBEsol+U, on the crystal as relaxed in PBEsol+U, with a U of 3.5 eV on Fe, so the longitudinal modes and the highest frequency are less sure than the rest.", "The optical frequencies at Γ are without the shift of the longitudinal modes.", "On a superlattice under 10 Å across the displacements may be off by 5% or more, since it has few of the long waves on which they rest.", "The sums over the modes are given whether or not the crystal survives to each temperature, and leave out anharmonicity, thermal expansion and the spins' part.", "An instability between the calculated wavevectors could be missed, as could a weak one to a uniform strain.", "The Debye temperature is that of a Debye spectrum with the same mean frequency, and can lie far from the usual one, which rests on the sound waves.", "The dispersion's lines are in the reciprocal axes of the conventional cell, and run from Γ up to the wave that doubles the primitive cell. A point with * is interpolated, which is least sure for the lowest branches, and can make a real mode imaginary. At ζ = 0 the longitudinal modes have their shift for that direction. On a superlattice under 10 Å across, a low mode with * can be off by half or more, as one was in our test of HfVGe. The moments make some equivalent directions unlike. Each line is only one of those, and its indices don't say which.", "Wavevectors q are in the reciprocal axes of the conventional cell.", "The remaining notes are on the crystal's structure and ground state.", "r²SCAN can choose the wrong magnetic order, or give one to a crystal that really has none.", "r²SCAN puts the magnetic metals Cr, Fe and Co too low in energy beside many of their compounds, so this crystal's energy above the hull may be too high."], "caution": "The crystal's structure or ground state is in some doubt; see the notes after the results.", "values": {"has_imaginary_modes": false, "highest_frequency_cm-1": 614, "optical_frequencies_at_gamma_cm-1": [40, 56, 70, 87, 91, 94, 101, 106, 108, 114, 115, 122, 131, 133, 136, 139, 154, 154, 157, 159, 161, 163, 164, 166, 173, 182, 190, 195, 200, 202, 203, 217, 221, 222, 223, 225, 231, 231, 251, 267, 278, 280, 283, 298, 310, 324, 325, 393, 405, 408, 423, 489, 489, 538, 539, 542, 543], "highest_longitudinal_frequency_at_gamma_cm-1": 614, "frequencies_at_zone_boundary_cm-1": {"q = (0, 1/2, 0)": [43, 44, 50, 54, 55, 56, 78, 79, 103, 104, 106, 106, 113, 113, 116, 116, 142, 144, 147, 149, 155, 156, 159, 159, 164, 165, 176, 176, 195, 198, 199, 200, 210, 211, 216, 217, 224, 224, 231, 233, 248, 248, 274, 276, 282, 285, 311, 314, 324, 327, 403, 405, 412, 418, 493, 493, 538, 539, 542, 543], "q = (1/2, 1/2, 0)": [48, 52, 53, 54, 77, 78, 86, 87, 93, 94, 105, 108, 117, 117, 119, 121, 126, 128, 141, 143, 153, 154, 160, 161, 162, 163, 164, 164, 184, 186, 191, 192, 214, 216, 217, 219, 230, 231, 231, 232, 249, 253, 266, 267, 281, 283, 316, 317, 323, 324, 414, 419, 440, 443, 494, 499, 537, 541, 542, 544], "q = (1/2, 0, 0)": [54, 56, 65, 66, 74, 75, 80, 81, 97, 97, 100, 100, 109, 109, 109, 110, 128, 129, 148, 149, 154, 154, 159, 161, 162, 163, 174, 174, 183, 185, 190, 192, 210, 211, 220, 223, 225, 225, 237, 237, 240, 241, 279, 281, 285, 285, 300, 301, 331, 331, 409, 412, 447, 449, 495, 499, 537, 541, 542, 545], "q = (1/2, 0, 1/2)": [63, 68, 95, 96, 102, 105, 108, 108, 113, 113, 115, 117, 124, 126, 128, 130, 139, 139, 152, 152, 157, 157, 170, 172, 182, 183, 192, 192, 205, 205, 214, 216, 222, 224, 227, 228, 240, 241, 250, 251, 266, 266, 279, 281, 292, 292, 298, 298, 338, 339, 382, 388, 408, 410, 446, 446, 533, 534, 571, 574], "q = (1/2, 1/2, 1/2)": [67, 73, 93, 98, 102, 102, 107, 107, 113, 113, 114, 117, 120, 121, 128, 132, 144, 144, 147, 147, 157, 157, 178, 180, 182, 185, 198, 199, 202, 204, 213, 213, 218, 218, 228, 228, 229, 229, 259, 260, 264, 265, 280, 282, 291, 292, 299, 300, 338, 339, 382, 388, 408, 410, 446, 447, 533, 534, 571, 574], "q = (0, 0, 1/2)": [74, 75, 88, 91, 94, 100, 106, 108, 114, 116, 120, 122, 123, 128, 132, 137, 142, 147, 148, 158, 163, 165, 171, 174, 179, 179, 191, 198, 203, 204, 207, 208, 211, 218, 220, 229, 231, 231, 240, 244, 273, 277, 282, 287, 297, 298, 298, 311, 328, 340, 402, 406, 412, 416, 426, 428, 540, 553, 556, 566], "q = (0, 1/2, 1/2)": [74, 78, 90, 91, 103, 103, 105, 105, 111, 113, 114, 114, 124, 124, 141, 145, 147, 148, 150, 150, 160, 162, 172, 174, 183, 184, 198, 198, 200, 201, 213, 213, 215, 216, 217, 220, 228, 231, 237, 238, 278, 280, 281, 281, 298, 298, 305, 307, 333, 335, 402, 406, 413, 414, 427, 428, 548, 548, 558, 559]}, "dispersion_cm-1": {"(ζ, 0, 0)": {"ζ = 0": [0, 0, 0, 40, 56, 70, 89, 91, 95, 101, 106, 108, 114, 115, 122, 133, 134, 136, 139, 154, 157, 158, 159, 162, 163, 165, 166, 182, 190, 190, 195, 200, 202, 203, 217, 221, 221, 223, 225, 231, 251, 255, 278, 280, 283, 287, 297, 310, 324, 338, 393, 408, 423, 472, 489, 492, 539, 539, 543, 545], "ζ = 1/4*": [30, 39, 50, 51, 61, 70, 86, 89, 92, 99, 101, 105, 108, 114, 118, 129, 133, 137, 144, 144, 157, 158, 160, 161, 162, 165, 172, 173, 184, 185, 191, 202, 204, 209, 219, 223, 223, 223, 230, 233, 245, 250, 279, 280, 284, 286, 299, 305, 326, 335, 404, 410, 429, 465, 492, 496, 538, 540, 543, 545], "ζ = 1/2": [54, 56, 65, 66, 74, 75, 80, 81, 97, 97, 100, 100, 109, 109, 109, 110, 128, 129, 148, 149, 154, 154, 159, 161, 162, 163, 174, 174, 183, 185, 190, 192, 210, 211, 220, 223, 225, 225, 237, 237, 240, 241, 279, 281, 285, 285, 300, 301, 331, 331, 409, 412, 447, 449, 495, 499, 537, 541, 542, 545]}, "(0, ζ, 0)": {"ζ = 0": [0, 0, 0, 56, 61, 70, 87, 91, 94, 101, 106, 108, 115, 115, 123, 131, 133, 136, 154, 155, 157, 158, 160, 162, 163, 166, 173, 182, 190, 195, 199, 202, 203, 204, 218, 221, 221, 224, 231, 231, 251, 251, 267, 280, 283, 297, 298, 324, 325, 333, 404, 406, 408, 423, 489, 502, 538, 539, 542, 543], "ζ = 1/4*": [24, 28, 39, 54, 57, 63, 76, 88, 100, 105, 106, 110, 111, 115, 120, 123, 135, 141, 151, 152, 157, 157, 158, 161, 163, 166, 172, 180, 194, 196, 199, 201, 206, 208, 217, 219, 221, 225, 231, 232, 249, 250, 270, 279, 283, 288, 307, 317, 327, 330, 403, 405, 410, 421, 489, 499, 538, 539, 542, 543], "ζ = 1/2": [43, 44, 50, 54, 55, 56, 78, 79, 103, 104, 106, 106, 113, 113, 116, 116, 142, 144, 147, 149, 155, 156, 159, 159, 164, 165, 176, 176, 195, 198, 199, 200, 210, 211, 216, 217, 224, 224, 231, 233, 248, 248, 274, 276, 282, 285, 311, 314, 324, 327, 403, 405, 412, 418, 493, 493, 538, 539, 542, 543]}, "(0, 0, ζ)": {"ζ = 0": [0, 0, 0, 40, 57, 70, 87, 91, 94, 101, 108, 109, 114, 115, 122, 131, 133, 136, 139, 154, 155, 157, 159, 161, 163, 164, 173, 175, 182, 190, 195, 200, 202, 203, 217, 221, 222, 223, 225, 231, 247, 251, 267, 278, 283, 294, 310, 324, 325, 341, 393, 405, 408, 423, 489, 489, 538, 542, 542, 614], "ζ = 1/4*": [60, 66, 67, 71, 72, 77, 100, 102, 106, 113, 116, 118, 121, 122, 129, 129, 139, 142, 144, 146, 149, 155, 163, 167, 176, 181, 185, 194, 199, 208, 209, 213, 213, 217, 223, 226, 229, 232, 241, 242, 243, 243, 269, 275, 278, 287, 296, 313, 334, 338, 399, 406, 409, 418, 449, 451, 546, 555, 559, 593], "ζ = 1/2": [74, 75, 88, 91, 94, 100, 106, 108, 114, 116, 120, 122, 123, 128, 132, 137, 142, 147, 148, 158, 163, 165, 171, 174, 179, 179, 191, 198, 203, 204, 207, 208, 211, 218, 220, 229, 231, 231, 240, 244, 273, 277, 282, 287, 297, 298, 298, 311, 328, 340, 402, 406, 412, 416, 426, 428, 540, 553, 556, 566]}}, "density_of_states": {"bin_width_cm-1": 40, "percent_of_modes": [0, 7, 14, 15, 13, 16, 8, 6, 3, 2, 5, 2, 1, 4, 2, 0]}, "mean_frequency_cm-1": 230, "mean_frequency_by_element_cm-1": {"Sr": 131, "Fe": 170, "O": 365, "S": 215}, "debye_temperature_of_the_mean_frequency_K": 441, "widest_gap_cm-1": 41, "branch_groups": [{"branches": 50, "range_cm-1": [0, 341], "kinetic_energy_percent": {"Fe": 34, "Sr": 24, "S": 24, "O": 18}}, {"branches": 6, "range_cm-1": [382, 502], "kinetic_energy_percent": {"O": 86, "Fe": 10}}, {"branches": 4, "range_cm-1": [533, 614], "kinetic_energy_percent": {"O": 91}}], "zero_point_energy_meV_per_atom": 42.7, "vibrational_free_energy_meV_per_atom": {"50 K": 42, "100 K": 40, "200 K": 25, "298 K": 0, "600 K": -116, "1000 K": -328}, "vibrational_entropy_J_per_K_mol_atoms": {"50 K": 2.4, "100 K": 8.4, "200 K": 19.7, "298 K": 28.1, "600 K": 44.4, "1000 K": 56.8}, "isochoric_heat_capacity_J_per_K_mol_atoms": {"50 K": 5.2, "100 K": 12.6, "200 K": 19.5, "298 K": 22.1, "600 K": 24.1, "1000 K": 24.6}, "isochoric_specific_heat_at_298_K_J_per_g_K": 0.485, "mean_on_site_force_constant_N_per_m": {"Sr": 101, "Fe": 127, "O": 142, "S": 94}, "rms_displacement_along_one_axis_at_298_K_Å": {"Sr": 0.089, "Fe": 0.106, "O": 0.091, "S": 0.091}, "rms_displacement_along_one_axis_at_0_K_Å": {"Sr": 0.041, "Fe": 0.049, "O": 0.059, "S": 0.052}, "rms_displacement_by_axis_at_298_K_Å": {"Sr": {"a": 0.097, "b": 0.086, "c": 0.084}, "Fe": {"a": 0.098, "b": 0.127, "c": 0.09}, "O": {"a": 0.091, "b": 0.1, "c": 0.079}, "S": {"a": 0.096, "b": 0.094, "c": 0.082}}}, "structure": {"cell": {"a": 7.653, "b": 9.904, "c": 3.922}, "sites": [["Sr", "4g", 0.0909, 0.3417, 0], ["Fe", "2a", 0, 0, 0], ["Fe", "4h", 0.2469, 0.5851, 0.5], ["O", "2d", 0, 0.5, 0.5], ["O", "4g", 0.2325, 0.091, 0], ["S", "4h", 0.1008, 0.8404, 0.5]], "relaxed_in": "r²SCAN", "starting_structure": "a calculated one from the Open Quantum Materials Database"}, "ground_state": {"method": "r²SCAN", "program": "dft", "energy_above_hull_meV_per_atom": 74, "magnetic_order": "antiferromagnetic"}, "notes_on_the_results": {"notes": ["The zone's boundary is listed only where a wave doubles the cell. The softest mode there has 48% of its kinetic energy on Fe, 34% on Sr and 10% on S, and moves the atoms mostly along a. Fe moves furthest.", "The forces are those of its calculated antiferromagnetic order at 0 K.", "The remaining notes are on the crystal's structure and ground state.", "In its magnetic order, a distortion shifts atoms by up to 0.08 Å, which is averaged out in the structure that is given.", "Without a U, the gap in r²SCAN of a compound with moments on an open d shell can be several times too narrow."]}, "run_times": {"this_property": ["r²SCAN single point, 279 runs (spin-polarised): from 2.6 min (40 atoms, 96 k-points) to 15 min (80 atoms, 48 k-points) on 16 vCPUs (AMD EPYC), summing to 26 h.", "PBEsol+U single point, 3 runs (40 atoms, spin-polarised): from 19 s (18 k-points) to 44 s (60 k-points) on 16 vCPUs (AMD EPYC), summing to 94 s.", "PBEsol+U search for the lowest filling of the orbitals (40 atoms, 9 k-points, spin-polarised, light settings): 69 s on 16 vCPUs (AMD EPYC).", "PBEsol+U relaxation (40 atoms, 18 k-points, spin-polarised, 6 steps): 51 s on 16 vCPUs (AMD EPYC).", "PBEsol+U single point with band energies, 3 runs (40 atoms, 60 k-points, spin-polarised): from 59 s (bands at 17 k-points) to 2.2 min (bands at 60 k-points) on 16 vCPUs (AMD EPYC), summing to 5.0 min.", "PBEsol+U DFPT permittivity and Born charges with their ground state (40 atoms, 36 k-points, 192-point k-mesh for the field's response in a reduced basis, spin-polarised): 17 min on 32 vCPUs (AMD EPYC).", "phonopy, phonon spectrum and thermal properties from given force constants (20 atoms): 6 s on 4 vCPUs (AMD EPYC).", "phonopy, phonon density of states from given force constants (20 atoms): 3 s on 4 vCPUs (AMD EPYC).", "phonopy, phonon dispersion from given force constants (20 atoms): 2 s on 4 vCPUs (AMD EPYC).", "Together these used 427 vCPU-hours."]}}